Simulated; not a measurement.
{"formula": "ScFe2", "space_group": "P6_3/mmc", "property": "relaxed structure and ground state", "method": {"name": "rev-vdW-DF2", "program": "VASP 6.6.1", "in_general": "The crystal is relaxed with density functional theory in VASP, a plane-wave PAW code, using rev-vdW-DF2, a nonlocal van der Waals functional, with spin. DFT starts from a learned potential's guess (PET-MAD or PET-OMat) where that lies near the starting structure, and from the starting structure too where the guess goes far. A few collinear magnetic orders are tried wherever a moment survives, and the relaxation keeps the starting symmetry unless such an order lowers it. All this is at 0 K, for perfectly ordered crystals, without zero-point energy, spin–orbit coupling or a Hubbard U. VASP gives the energies, forces and stresses, and our own optimiser moves the atoms and the cell, with the stress corrected for the finite cutoff.", "caveats": ["This functional's exchange is a GGA's, which makes a magnetic insulator's gap far too narrow, or closes it. In our test rev-vdW-DF2 gave NiCl₂ 1.0 eV, where HSE06 gave 4.2."]}, "notes": ["This functional's exchange is a GGA's, which makes a magnetic insulator's gap far too narrow, or closes it. In our test rev-vdW-DF2 gave NiCl₂ 1.0 eV, where HSE06 gave 4.2."], "values": {"volume_Å3_per_atom": 13.57, "density_g_per_cm3": 6.39, "formation_energy_eV_per_atom": -0.288, "band_gap_eV": 0.0, "magnetic_order": "ferromagnetic", "net_spin_moment_μB_per_formula_unit": 2.49, "largest_atomic_spin_moment_μB": 1.57}, "structure": {"cell": {"a": 4.856, "c": 7.975}, "sites": [["Sc", "4f", "1/3", "2/3", 0.0627], ["Fe", "2a", 0, 0, 0], ["Fe", "6h", 0.8319, 0.6638, 0.25]], "relaxed_in": "rev-vdW-DF2", "starting_structure": "a calculated one from the Materials Project", "before_relaxation": {"space_group": "P6_3/mmc", "cell": {"a": 4.988, "c": 8.138}, "sites": [["Sc", "4f", "1/3", "2/3", 0.0633], ["Fe", "2a", 0, 0, 0], ["Fe", "6h", 0.8331, 0.6662, 0.25]]}}, "notes_on_the_results": {"notes": ["Relaxed ScFe₂: space group P6_3/mmc, 12 atoms in the primitive cell, 13.57 Å³ per atom, 6.39 g/cm³", "Neighbours: Sc has 12 Fe (9 at 2.85 and 3 at 2.86 Å) and 4 Sc (3 at 2.98 and 1 at 2.99 Å). Fe1 has 6 Fe at 2.44 Å and 6 Sc at 2.85 Å [icosahedron]. Fe2 has 6 Fe (2 at 2.41, 2 at 2.44 and 2 at 2.45 Å) and 6 Sc (4 at 2.85 and 2 at 2.86 Å) [icosahedron].", "Formation energy: −0.288 eV per atom, from hcp Sc (space group P6_3/mmc) and ferromagnetic bcc Fe (space group Im-3m).", "Magnetism: ferromagnetic, with a net moment of 2.49 μB per formula unit (μ₀M = 0.713 T). The moments within atomic spheres, whose radii are about 0.4 of each atom's shortest bond and so grow with it, are Sc −0.32, Fe1 1.44, Fe2 1.57 μB. The opposed moments on Sc are too small to count in the order's name, and over 0.5 μB they would make it ferrimagnetic.", "This is the lowest state found from 17 collinear starts. On the structure relaxed from parallel spins, rougher runs with fewer k-points give the states these energies in meV per Fe, by the share of pairs that are opposed: parallel, 0; none of Fe2–Fe2 at 2.41 Å, half of Fe1–Fe2 at 2.44 Å and none of Fe1–Fe1 at 3.99 Å, +31; none of Fe2–Fe2 at 2.41 Å, half of Fe1–Fe2 at 2.44 Å and all of Fe1–Fe1 at 3.99 Å, +44. With each relaxed and with the full k-points, the best other state lies 28 meV per Fe higher. The list leaves out further states, from +51 up.", "Band gap (rev-vdW-DF2): none, so it is a metal. The density of states at the Fermi level, averaged over about 0.1 eV, is 0.83 per eV per atom. Its spin polarisation is 26%, in favour of the majority spin."]}, "run_times": {"this_calculation": ["VASP, rev-vdW-DF2 single point, 16 runs (12 atoms): from 1.9 min (48 k-points, spin-polarised, light settings) to 85 min (196 k-points, spin-polarised, light settings) on 16 vCPUs, summing to 2.8 h.", "VASP, rev-vdW-DF2 single point, 7 runs (24 atoms, spin-polarised): from 20 min to 3.8 h (both of those: 96 k-points, light settings) on 32 vCPUs, summing to 14 h.", "The learned potential PET-OMat, finite-difference Hessian to precondition DFT's relaxation, 4 runs: from 9 s (12 atoms) to 15 s (24 atoms) on 4 vCPUs (AMD EPYC), summing to 46 s.", "VASP, rev-vdW-DF2 relaxation, 3 runs (12 atoms, spin-polarised): from 12 min (320 k-points, 3 steps) to 16 min (144 k-points, 4 steps) on 16 vCPUs, summing to 44 min.", "VASP, rev-vdW-DF2 relaxation, with its SCF unconverged, 2 runs (24 atoms, 60 k-points, spin-polarised): 2.3 to 3.2 h each on 32 vCPUs (AMD EPYC).", "VASP, check of an input that wasn't run, unfinished: 2 s on 32 vCPUs (AMD EPYC).", "VASP, rev-vdW-DF2 single point with band energies (12 atoms, 320 k-points, bands at 88 k-points, spin-polarised): 16 min on 16 vCPUs (Intel Xeon).", "Together these used 672 vCPU-hours."]}}